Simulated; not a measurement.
{"formula": "CoB", "space_group": "Pnma", "property": "relaxed structure and ground state", "method": {"name": "r²SCAN+rVV10", "program": "dft", "in_general": "The crystal is relaxed with density functional theory in a plane-wave PAW code, using r²SCAN+rVV10, with spin. That is r²SCAN, a meta-GGA functional, with the nonlocal rVV10 term for dispersion forces. DFT starts from a learned potential's guess (PET-MAD or PET-OMat) where that lies near the starting structure, and from the starting structure too where the guess goes far. A few collinear magnetic orders are tried wherever a moment survives, and the relaxation keeps the starting symmetry unless such an order lowers it. All this is at 0 K, for perfectly ordered crystals, without zero-point energy, spin–orbit coupling or a Hubbard U.", "caveats": ["r²SCAN puts the magnetic metals Cr, Fe and Co too low in energy beside many of their compounds, so one that has been made can seem unstable, most of all where that element is among its competing phases. In our tests, the formation energies of CoSb, Co₂P, Zr₂Co, HfCo₂, FeGe, FeSi and Cr₃Si lay about 0.1 to 0.2 eV per atom above measured ones, but those of Pt's alloys with Cr or Fe (CrPt₃, FePt, FePt₃ and Fe₃Pt) lay about as far below."]}, "notes": ["r²SCAN puts the magnetic metals Cr, Fe and Co too low in energy beside many of their compounds, so one that has been made can seem unstable, most of all where that element is among its competing phases. In our tests, the formation energies of CoSb, Co₂P, Zr₂Co, HfCo₂, FeGe, FeSi and Cr₃Si lay about 0.1 to 0.2 eV per atom above measured ones, but those of Pt's alloys with Cr or Fe (CrPt₃, FePt, FePt₃ and Fe₃Pt) lay about as far below."], "values": {"volume_Å3_per_atom": 7.51, "density_g_per_cm3": 7.71, "formation_energy_eV_per_atom": -0.302, "cohesive_energy_eV_per_atom": 5.95, "band_gap_eV": 0.0, "magnetic_order": "none"}, "structure": {"cell": {"a": 5.1, "b": 3.041, "c": 3.876}, "sites": [["Co", "4c", 0.177, 0.25, 0.1276], ["B", "4c", 0.0324, 0.25, 0.6256]], "relaxed_in": "r²SCAN+rVV10", "starting_structure": "a measured one from the Crystallography Open Database", "before_relaxation": {"space_group": "Pnma", "cell": {"a": 5.243, "b": 3.037, "c": 3.948}, "sites": [["Co", "4c", 0.18, 0.25, 0.125], ["B", "4c", 0.037, 0.25, 0.64]]}}, "measured": ["Measured at an unlisted temperature: a = 5.243 Å, b = 3.037 Å and c = 3.948 Å (Wyckoff, Crystal Structures, volume 1, 1963; COD 9008945). The relaxed volume is 4.4% smaller. In the measured cell, the relaxed fractional coordinates put every atom within 0.07 Å of its measured place."], "notes_on_the_results": {"notes": ["Relaxed CoB: space group Pnma, 8 atoms in the primitive cell, 7.51 Å³ per atom, 7.71 g/cm³", "Neighbours: Co has 7 B at 2.06 to 2.12 Å and 8 Co (2 at 2.56, 4 at 2.57 and 2 at 2.72 Å). B has 2 B at 1.84 Å (112° apart) and 7 Co at 2.06 to 2.12 Å.", "Formation energy: −0.302 eV per atom, from ferromagnetic fcc Co (space group Fm-3m, lower in r²SCAN+rVV10 than its usual form) and α-rhombohedral B (space group R-3m).", "Cohesive energy: 5.95 eV per atom, from free atoms. The elements' own are Co 4.99, B 6.30. The calculated values leave out spin–orbit coupling, which lowers the cohesive energy of this crystal by 0.05 eV per atom, to 5.90. That estimate has only the changes in the elements' own cohesive energies.", "Magnetism: no moments. No lower state came from starting with parallel or opposed spins.", "Band gap (r²SCAN+rVV10): none, as the valence and conduction bands overlap, by at least 0.12 eV. The density of states at the Fermi level, averaged over about 0.1 eV, is 0.11 per eV per atom."]}, "run_times": {"this_calculation": ["r²SCAN+rVV10 single point, 9 runs (8 atoms): from 6 s (576 k-points, light settings) to 18 s (540 k-points, spin-polarised, light settings) on 4 vCPUs (AMD EPYC), summing to 99 s.", "r²SCAN+rVV10 single point, 3 runs (spin-polarised, light settings): from 4 s (8 atoms, 540 k-points) to 7 s (16 atoms, 280 k-points) on 16 vCPUs (AMD EPYC), summing to 17 s.", "r²SCAN+rVV10 relaxation (8 atoms, 600 k-points, 12 steps): 13 s on 16 vCPUs (AMD EPYC).", "r²SCAN+rVV10 single point with band energies, 3 runs (8 atoms, 756 k-points): from 8 s (bands at 550 k-points) to 16 s (bands at 934 k-points) on 16 vCPUs, summing to 32 s.", "r²SCAN+rVV10 single point with band energies (8 atoms, 756 k-points, bands at 15 k-points): 7 s on 4 vCPUs (AMD EPYC).", "Together these used 24 vCPU-minutes."]}}